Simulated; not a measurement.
{"material": "ScAl₃ on CdTe(001)", "family": "metallic compounds on III–V and II–VI semiconductors", "design": {"semiconductor": "CdTe", "face": "(001)", "contact": "ScAl3"}, "name": "ScAl₃ on CdTe(001)", "semiconductor": "CdTe", "semiconductor_face": "(001)", "contact": "ScAl3", "contact_structure": "Cu₃Au type", "contact_space_group": "Pm-3m", "spin": "none, so any magnetic order is left out", "terminating_element": null, "segregated_element": null, "method": "Periodic cells of alternating semiconductor and contact, each with two interfaces and its own orientation of the contact, which takes the strain. The learned potential PET-MAD chose each cell's endings and arrangement. Our DFT code then relaxed all but the semiconductor's middle in r²SCAN (PAW, 480 eV). A barrier joins r²SCAN's Fermi level to the bulk's HSE06 band edges through the electrostatic potential in that middle, with spin–orbit coupling in the valence edge. It and the interface energy are means of the cell's two interfaces. The interface energy is against the bulk semiconductor and the strained contact, whose strain energy is the learned potential's, at the chemical potentials given, which are in the middle of any range that is left free, and against the pure element for any added atoms. That with no reservoir has each cell at the potentials that favour it least, of those that the two crystals allow. A relaxation has settled once its forces are under 0.12 eV/Å and the next step promises under 0.03 eV, or once they are under 0.35 eV/Å and two steps have gained under 0.03 eV.", "check_against_measurements": {"summary": "This method failed its comparison with measurements on such contacts. Against 47 published barriers of cleanly laid contacts on III–V crystals, nearly all pure metals and two on an antimony-covered face, it was 0.30 eV off (root mean square), and 0.19 eV too low on average. The difference between two contacts on one crystal was 0.22 eV off, which is worse than the 0.17 eV of predicting none, though the difference between two semiconductors under one metal did beat that. These compounds, the ordered alloys and interface energies are unchecked. So these values are this method's, and aren't known to be a real contact's.", "properties": {}}, "notes": ["with one cell, the barrier is that of the arrangement found, and another search could give a different one", "every interface is clean and at 0 K; the search lets the outer 3 to 4 Å of each crystal mix, which for a reactive metal can take up most or all of the contact, as that may be only 11 Å thick", "the search is short and can miss the lowest arrangement, and the barriers have no image lowering or band bending", "the k-mesh is shifted to leave out the zone's centre, so states at a band's very edge aren't sampled; a negative barrier means that the Fermi level lies in the band, and its size is rough", "VASP supplied the band edges' small steps from the k-mesh to the true extrema, and the spin–orbit shift", "the comparison with measurements above has no II–VI crystal; in a separate one, electron barriers on ZnS, ZnTe and CdTe were nearly 0.4 eV too low"], "caution": "Some of these results are doubtful; see the notes after them.", "electron_barrier_eV": 0.36, "hole_barrier_eV": 0.89, "hse06_band_gap_eV": 1.24, "interface_energy_J_per_m2": 0.44, "interface_energy_with_no_reservoir_J_per_m2": 1.26, "values_are": "means over the cells", "cells_without_a_result": 0, "barrier_standard_error_eV": 0.16, "barrier_standard_error_is": "from the difference between a cell's two interfaces", "chemical_potentials_against_the_elements_eV": {"Cd": -0.57, "Te": -0.57, "Sc": -0.98, "Al": -0.33}, "cells": [{"contact_face": "(100)", "contact_strains_percent": [1.6, 1.6], "area_angstrom2": 86.1, "formula": "Al47Cd26Sc20Te34", "electron_barrier_eV": 0.36, "hole_barrier_eV": 0.89, "interface_energy_J_per_m2": 0.44, "rough_electron_barriers_at_the_semiconductors_upper_and_lower_faces_from_the_field_in_its_middle_eV": [0.52, 0.19], "k_mesh": [4, 4, 1], "largest_force_eV_per_angstrom": 0.063, "relaxation_settled": true, "thickest_mixed_layer_angstrom": 0.0, "contact_atoms": 67, "contact_atoms_over_3.6_angstrom_from_the_semiconductors": 50, "structure_from_the_learned_potential": {"lattice_angstrom": [[9.278, 0.0, 0.0], [0.0, 9.278, 0.0], [3.175, 0.333, 39.59]], "species": ["Al", "Al", "Al", "Al", "Al", "Al", "Al", "Al", "Al", "Al", "Al", "Al", "Sc", "Sc", "Sc", "Sc", "Sc", "Te", "Te", "Te", "Te", "Te", "Cd", "Cd", "Cd", "Te", "Te", "Te", "Te", "Cd", "Cd", "Cd", "Cd", "Te", "Te", "Te", "Te", "Cd", "Cd", "Cd", "Cd", "Te", "Te", "Te", "Te", "Cd", "Cd", "Cd", "Cd", "Te", "Te", "Te", "Te", "Cd", "Cd", "Cd", "Cd", "Te", "Te", "Te", "Te", "Cd", "Cd", "Cd", "Cd", "Te", "Te", "Te", "Te", "Cd", "Cd", "Cd", "Te", "Te", "Te", "Te", "Te", "Sc", "Sc", "Sc", "Al", "Sc", "Al", "Sc", "Al", "Al", "Al", "Al", "Al", "Al", "Al", "Al", "Al", "Al", "Al", "Al", "Al", "Sc", "Sc", "Sc", "Sc", "Sc", "Al", "Al", "Al", "Al", "Al", "Al", "Al", "Al", "Al", "Al", "Al", "Al", "Al", "Al", "Al", "Sc", "Sc", "Sc", "Sc", "Sc", "Al", "Al", "Al", "Al", "Al"], "cartesian_positions_angstrom": [[0.191, 4.224, -15.721], [8.51, 1.432, -15.698], [6.739, 5.071, -15.703], [1.122, 6.991, -15.691], [7.71, 7.957, -15.69], [5.813, 2.376, -15.642], [4.811, 8.898, -15.689], [2.934, 3.398, -15.656], [1.978, 9.74, -15.665], [3.839, 6.023, -15.659], [5.804, 6.991, -14.153], [3.841, 1.519, -14.056], [0.938, 2.434, -13.542], [6.756, 9.763, -13.414], [8.631, 5.968, -13.481], [2.868, 7.855, -13.483], [4.961, 4.293, -13.422], [7.632, 3.228, -12.277], [0.236, 8.913, -12.41], [2.014, 5.005, -12.219], [4.184, 9.883, -11.688], [6.291, 6.618, -11.691], [0.142, 4.427, -10.031], [0.092, 9.099, -9.64], [4.583, 0.148, -8.592], [0.1, 2.226, -8.209], [4.715, 2.778, -8.218], [-0.083, 6.706, -8.221], [4.537, 6.785, -8.272], [6.964, 2.333, -6.544], [6.811, 6.938, -6.558], [2.469, 2.339, -6.528], [2.293, 6.94, -6.547], [6.959, 4.639, -4.92], [6.959, 9.278, -4.92], [2.32, 4.639, -4.92], [2.32, 9.278, -4.92], [0.0, 0.0, -3.28], [0.0, 4.639, -3.28], [4.639, 0.0, -3.28], [4.639, 4.639, -3.28], [0.0, 2.32, -1.64], [0.0, 6.959, -1.64], [4.639, 2.32, -1.64], [4.639, 6.959, -1.64], [2.32, 6.959, 0.0], [2.32, 2.32, 0.0], [6.959, 6.959, 0.0], [6.959, 2.32, 0.0], [2.32, 9.278, 1.64], [2.32, 4.639, 1.64], [6.959, 9.278, 1.64], [6.959, 4.639, 1.64], [4.639, 4.639, 3.28], [4.639, 0.0, 3.28], [9.278, 4.639, 3.28], [9.278, 0.0, 3.28], [4.639, 6.959, 4.92], [4.639, 2.32, 4.92], [9.278, 6.959, 4.92], [9.278, 2.32, 4.92], [6.947, 2.37, 6.573], [6.963, 7.077, 6.555], [2.338, 2.147, 6.565], [2.344, 7.024, 6.546], [1.87, 9.207, 8.262], [6.772, 4.739, 8.167], [7.048, 0.076, 8.239], [2.74, 4.581, 8.265], [0.087, 4.805, 8.811], [4.472, 9.031, 8.999], [3.445, 4.592, 11.125], [4.325, 7.478, 11.595], [6.25, 3.45, 11.7], [2.443, 1.723, 11.706], [0.47, 5.58, 11.703], [8.036, 9.153, 11.82], [2.492, 6.375, 13.683], [4.27, 2.75, 13.729], [6.135, 8.208, 13.754], [3.371, 9.211, 13.761], [7.992, 4.544, 13.755], [7.067, 1.727, 13.768], [0.598, 0.877, 13.775], [8.936, 7.37, 13.788], [1.494, 3.632, 13.798], [5.247, 5.452, 13.82], [5.228, 0.852, 15.692], [1.516, 8.245, 15.694], [8.9, 2.686, 15.738], [7.107, 6.411, 15.745], [3.357, 4.55, 15.763], [4.285, 7.326, 15.758], [0.595, 5.486, 15.759], [2.449, 1.778, 15.775], [6.139, 3.624, 15.779], [8.004, 9.186, 15.794], [2.431, 6.416, 17.784], [8.01, 4.546, 17.79], [4.306, 2.678, 17.792], [0.584, 0.834, 17.787], [6.145, 8.266, 17.784], [5.223, 5.471, 17.786], [1.513, 3.622, 17.787], [7.082, 1.76, 17.807], [3.365, 9.188, 17.788], [8.93, 7.335, 17.793], [3.369, 4.541, 19.796], [8.932, 2.693, 19.812], [5.216, 0.829, 19.818], [1.518, 8.265, 19.809], [7.081, 6.402, 19.807], [4.303, 7.325, 19.798], [0.579, 5.486, 19.813], [6.152, 3.614, 19.822], [2.439, 1.776, 19.804], [8.006, 9.187, 19.826], [2.445, 6.403, 21.794], [8.004, 4.545, 21.825], [4.3, 2.688, 21.829], [0.581, 0.841, 21.811], [6.16, 8.254, 21.821], [5.203, 5.488, 21.853], [1.53, 3.607, 21.855], [7.068, 1.787, 21.961], [3.369, 9.184, 21.864], [8.948, 7.317, 21.968]]}, "structure_relaxed_in_r2scan": {"lattice_angstrom": [[9.278, 0.0, 0.0], [0.0, 9.278, 0.0], [3.151, 0.364, 39.564]], "species": ["Al", "Al", "Al", "Al", "Al", "Al", "Al", "Al", "Al", "Al", "Al", "Al", "Sc", "Sc", "Sc", "Sc", "Sc", "Te", "Te", "Te", "Te", "Te", "Cd", "Cd", "Cd", "Te", "Te", "Te", "Te", "Cd", "Cd", "Cd", "Cd", "Te", "Te", "Te", "Te", "Cd", "Cd", "Cd", "Cd", "Te", "Te", "Te", "Te", "Cd", "Cd", "Cd", "Cd", "Te", "Te", "Te", "Te", "Cd", "Cd", "Cd", "Cd", "Te", "Te", "Te", "Te", "Cd", "Cd", "Cd", "Cd", "Te", "Te", "Te", "Te", "Cd", "Cd", "Cd", "Te", "Te", "Te", "Te", "Te", "Sc", "Sc", "Sc", "Al", "Sc", "Al", "Sc", "Al", "Al", "Al", "Al", "Al", "Al", "Al", "Al", "Al", "Al", "Al", "Al", "Al", "Sc", "Sc", "Sc", "Sc", "Sc", "Al", "Al", "Al", "Al", "Al", "Al", "Al", "Al", "Al", "Al", "Al", "Al", "Al", "Al", "Al", "Sc", "Sc", "Sc", "Sc", "Sc", "Al", "Al", "Al", "Al", "Al"], "cartesian_positions_angstrom": [[0.199, 4.193, -15.686], [8.519, 1.412, -15.649], [6.768, 5.039, -15.698], [1.141, 6.965, -15.651], [7.735, 7.954, -15.7], [5.854, 2.342, -15.646], [4.84, 8.853, -15.718], [2.946, 3.372, -15.646], [1.982, 9.696, -15.669], [3.85, 6.014, -15.668], [5.826, 6.967, -14.201], [3.875, 1.485, -14.117], [0.989, 2.396, -13.522], [6.733, 9.71, -13.404], [8.626, 5.96, -13.471], [2.919, 7.828, -13.478], [4.977, 4.279, -13.484], [7.635, 3.275, -12.272], [0.21, 8.911, -12.421], [1.99, 5.018, -12.214], [4.009, 10.032, -11.677], [6.215, 6.769, -11.712], [0.077, 4.452, -10.078], [0.078, 9.116, -9.657], [4.598, 0.129, -8.682], [0.095, 2.247, -8.218], [4.722, 2.763, -8.208], [-0.083, 6.723, -8.226], [4.541, 6.762, -8.27], [6.969, 2.329, -6.556], [6.812, 6.943, -6.571], [2.465, 2.334, -6.546], [2.296, 6.944, -6.562], [6.959, 4.639, -4.92], [6.959, 9.278, -4.92], [2.32, 4.639, -4.92], [2.32, 9.278, -4.92], [0.0, 0.0, -3.28], [0.0, 4.639, -3.28], [4.639, 0.0, -3.28], [4.639, 4.639, -3.28], [0.0, 2.32, -1.64], [0.0, 6.959, -1.64], [4.639, 2.32, -1.64], [4.639, 6.959, -1.64], [2.32, 6.959, 0.0], [2.32, 2.32, 0.0], [6.959, 6.959, 0.0], [6.959, 2.32, 0.0], [2.32, 9.278, 1.64], [2.32, 4.639, 1.64], [6.959, 9.278, 1.64], [6.959, 4.639, 1.64], [4.639, 4.639, 3.28], [4.639, 0.0, 3.28], [9.278, 4.639, 3.28], [9.278, 0.0, 3.28], [4.639, 6.959, 4.92], [4.639, 2.32, 4.92], [9.278, 6.959, 4.92], [9.278, 2.32, 4.92], [6.947, 2.373, 6.573], [6.96, 7.062, 6.554], [2.337, 2.167, 6.582], [2.342, 7.006, 6.566], [1.897, 9.21, 8.262], [6.755, 4.733, 8.165], [7.086, 0.071, 8.214], [2.735, 4.577, 8.302], [0.074, 4.809, 8.829], [4.51, 9.06, 8.98], [3.426, 4.604, 11.246], [4.335, 7.577, 11.632], [6.318, 3.393, 11.719], [2.389, 1.668, 11.758], [0.394, 5.64, 11.721], [8.052, 9.143, 11.846], [2.486, 6.344, 13.674], [4.276, 2.765, 13.717], [6.146, 8.21, 13.764], [3.363, 9.205, 13.761], [7.994, 4.536, 13.768], [7.072, 1.732, 13.794], [0.581, 0.868, 13.812], [8.939, 7.361, 13.823], [1.498, 3.609, 13.805], [5.247, 5.454, 13.816], [5.215, 0.854, 15.703], [1.531, 8.239, 15.707], [8.915, 2.685, 15.765], [7.106, 6.41, 15.761], [3.367, 4.542, 15.763], [4.285, 7.327, 15.744], [0.597, 5.481, 15.754], [2.45, 1.775, 15.774], [6.138, 3.612, 15.776], [8.004, 9.181, 15.8], [2.44, 6.404, 17.753], [8.01, 4.546, 17.774], [4.298, 2.685, 17.776], [0.584, 0.828, 17.774], [6.15, 8.266, 17.766], [5.22, 5.467, 17.774], [1.519, 3.617, 17.777], [7.08, 1.762, 17.797], [3.366, 9.186, 17.774], [8.935, 7.329, 17.781], [3.368, 4.543, 19.794], [8.929, 2.693, 19.814], [5.218, 0.838, 19.813], [1.516, 8.254, 19.803], [7.089, 6.403, 19.813], [4.292, 7.322, 19.785], [0.589, 5.475, 19.81], [6.146, 3.613, 19.826], [2.443, 1.77, 19.796], [8.004, 9.184, 19.834], [2.458, 6.397, 21.803], [8.005, 4.543, 21.83], [4.276, 2.69, 21.835], [0.595, 0.856, 21.791], [6.132, 8.24, 21.804], [5.195, 5.484, 21.86], [1.534, 3.608, 21.85], [7.066, 1.78, 21.975], [3.366, 9.184, 21.867], [8.944, 7.326, 21.968]]}}], "notes_on_the_results": {"notes": ["in cell 1 the two interfaces together are rich in the semiconductor's anions, as the search could choose among a face's endings and add atoms; a real contact with fewer to draw on could have another barrier", "the search could add or remove atoms at the chemical potentials given, as if from a reservoir, and the interface energy includes what that gained; had the two crystals been their only source, with pure elements left over, the same cells would give 1.26 J/m², or less if those elements reacted in turn", "the calculated gap is 0.2 to 0.4 eV narrower than the measured one"]}, "run_times": ["structure search with the learned potential PET-MAD (127 atoms): 732 s on 16 vCPUs (AMD EPYC).", "r²SCAN relaxation in our DFT code (127 atoms): 167 s on 16 vCPUs (Intel Xeon).", "r²SCAN single point in our DFT code (127 atoms): 1,041 s on 16 vCPUs (AMD EPYC)."]}